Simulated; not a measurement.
{"material": "amorphous Sb₂₁In₂₀Ge₆Se₅₃", "family": "selector and phase-change alloys", "design": {"base": "Se", "second": "Ge", "second_percent": 6, "third": "Sb", "third_percent": 21, "fourth": "In", "fourth_percent": 20}, "nominal_atomic_percent": {"Ge": 6.0, "In": 20.0, "Sb": 21.0, "Se": 53.0}, "method": "A learned potential (a NEP) cooled 6 melts of about 100 atoms (starting temperature 1200 K) at 0.7 to 2.1 K/ps, under 0.3 GPa, and another, PET-MAD, annealed them. r²SCAN+rVV10 then relaxed each glass's atoms and volume at 0 K. The melts were cooled under a load, which was chosen to bring six trial glasses near their measured densities. So fast a quench leaves more disorder than a real glass has, and the composition may really crystallise or unmix. VASP then calculated the cells in r²SCAN+rVV10 at one k-point, without spin. A cell counts as relaxed if no force is over 0.15 eV/Å. A learned potential proposes how the ions follow a strain or a field, and directions in which it slides are pinned. That can leave one cell's modulus a fifth too high. The moduli are Voigt's averages, an upper bound. Neighbours are counted within 0.4 Å of the sum of their covalent radii but not across four-membered rings, and their means are over the atoms. The mean bond length averages each kind of bond's median. The formation energy is from the elements' crystals and molecules, whose runs had their own cutoff and k-meshes, with no correction. The electrons' responses are plain r²SCAN's. The spectrum is of independent electrons on a finer mesh, with the empty bands raised by HSE06's shift. Tauc's line is fitted where α is 100,000 to 400,000 per cm. The index is at 1550 nm, from that spectrum alone. The index leaves out the defects' absorption, below the Tauc gap or under 0.25 eV in r²SCAN. A nearly gapless cell's index can be a fifth from the others'.", "check_against_measurements": {"summary": "Against measurements on chalcogenide films and glasses, this method's mean error, and its root-mean-square error in a change, were: density 3% low and 4% (32 cases, and 1 with no value); Young's modulus 14% low and 20% (32 cases); index 7% high and 11% (18 cases); dielectric constant κ 4% high and 24% (8 cases, and 2 with no value); Tauc gap 22% low and 29% (27 cases). Over amorphous materials of all sorts, they were 1% high and 2% for 50 bond lengths, and 1% high and 13% for 53 coordination numbers. Between like materials the Tauc gap did no better than predicting no change. There were too few cases to judge dielectric constant κ. No formation energy or thermal conductivity was compared.", "properties": {"density": {"bar": "met", "least_change_taken_as_resolved": "10%"}, "Young's modulus": {"bar": "missed, with an error in a change of 20%, against a bar of 13% and 44% for predicting no change", "least_change_taken_as_resolved": "22%"}, "refractive index": {"bar": "missed, with an error in a change of 11%, against a bar of 3.5% and 22% for predicting no change", "least_change_taken_as_resolved": "13%"}, "mean bond length": {"bar": "missed, with an error in a change of 2.7% among films, against a bar of 2% and 22% for predicting no change", "least_change_taken_as_resolved": "4%"}, "mean coordination number": {"bar": "missed, with an error in a change of 13% (15% among films), against a bar of 10% and 69% for predicting no change", "least_change_taken_as_resolved": "17%"}}, "failed": {"Tauc gap, between like materials": "an error in a change of 29%, against a bar of 9% and 24% for predicting no change"}}, "remarks": ["Tauc's line is fitted to the cells' mean r²SCAN spectrum of independent electrons, raised by that much, where α is 100,000 to 400,000 cm⁻¹."], "caution": "Some of these results are doubtful; see the notes after them.", "density_g_per_cm3": {"mean": 5.436, "standard_error": 0.03, "cells": 5}, "youngs_modulus_gpa": {"mean": 27.208, "standard_error": 1.331, "cells": 5}, "refractive_index": {"mean": 3.437, "standard_error": 0.06, "cells": 4}, "static_dielectric_constant": {"mean": 25.552, "standard_error": 1.843, "cells": 4}, "tauc_gap_ev": {"mean": 1.029, "standard_error": 0.055, "cells": 4}, "mean_coordination": {"mean": 3.273, "standard_error": 0.027, "cells": 5}, "mean_bond_length_angstrom": {"mean": 2.692, "standard_error": 0.008, "cells": 5}, "formation_energy_ev_per_atom": {"mean": -0.334, "standard_error": 0.006, "cells": 5}, "reuss_lower_bound_on_youngs_modulus_gpa": 22.773, "neighbours": {"Ge": {"In": {"number": 0.167, "median_distance_angstrom": 2.708}, "Sb": {"number": 0.433, "median_distance_angstrom": 2.671}, "Se": {"number": 2.933, "median_distance_angstrom": 2.471}}, "In": {"Ge": {"number": 0.05, "median_distance_angstrom": 2.708}, "In": {"number": 0.02, "median_distance_angstrom": 2.867}, "Sb": {"number": 0.16, "median_distance_angstrom": 2.91}, "Se": {"number": 4.31, "median_distance_angstrom": 2.715}}, "Sb": {"Ge": {"number": 0.125, "median_distance_angstrom": 2.671}, "In": {"number": 0.154, "median_distance_angstrom": 2.91}, "Sb": {"number": 0.981, "median_distance_angstrom": 2.91}, "Se": {"number": 2.019, "median_distance_angstrom": 2.667}}, "Se": {"Ge": {"number": 0.333, "median_distance_angstrom": 2.471}, "In": {"number": 1.633, "median_distance_angstrom": 2.715}, "Sb": {"number": 0.795, "median_distance_angstrom": 2.667}}}, "spectrum": {"note": "Near and below the gap it includes the defect states that so fast a quench leaves.", "photon_energy_ev": [0.5, 1.0, 1.5, 2.0, 2.5, 3.0, 3.5, 4.0], "epsilon_2": [0.001, 0.773, 3.393, 6.602, 9.156, 11.597, 13.122, 13.115]}, "notes_on_the_results": {"remarks": ["3 of the 6 melts showed Bragg peaks at first, and ended amorphous only when cooled again, faster.", "1 of the 6 melts ended with crystallites or stacked layers, and is left out.", "HSE06's highest filled and lowest empty levels at Γ, which may be a defect's, lie 1.14, 0.72, 1.30, 0.99 eV apart in the cells. It puts the six levels on each side of the gap 0.36 eV further apart, on average, than r²SCAN does.", "The cells' own indices are 3.329, 3.547, 3.337, 3.530, and those cells' mean density is 5.414 g/cm³."]}, "run_times": ["melt and quench on a learned NEP in LAMMPS, and an anneal on PET-MAD-S 1.6, 6 runs (98 to 102 atoms): 743 to 988 s each on 4 vCPUs (Intel Xeon).", "r²SCAN+rVV10 relaxation in VASP, 5 runs (98 to 102 atoms): 397 to 2,450 s each on 16 vCPUs (AMD EPYC, Intel Xeon).", "r²SCAN response to a field in VASP, 4 runs (98 to 102 atoms): 962 to 3,981 s each on 16 vCPUs (AMD EPYC, Intel Xeon).", "r²SCAN+rVV10 force constants in VASP, 4 runs (98 to 102 atoms): 491 to 713 s each on 16 vCPUs (AMD EPYC, Intel Xeon).", "r²SCAN+rVV10 elastic constants in VASP, 5 runs (98 to 102 atoms): 1,035 to 1,447 s each on 16 vCPUs (AMD EPYC, Intel Xeon).", "HSE06 levels in VASP, 4 runs (98 to 102 atoms): 210 to 265 s each on 16 vCPUs (AMD EPYC).", "r²SCAN optical spectrum in VASP, 4 runs (98 to 102 atoms): 496 to 559 s each on 16 vCPUs (AMD EPYC)."]}